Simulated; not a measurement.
{"formula": "Na3Ba3SbAs2", "space_group": "P-62m", "property": "refractive index and optical absorption", "method": {"name": "r²SCAN+rVV10 by independent particles, moved to HSE06's gap, without excitons, local fields, phonons or spin–orbit coupling", "program": "dft", "known_error": "In our tests on 54 crystals with direct gaps over 1.2 eV, it missed the refractive index measured below the gap by 3% on average, while Abbe numbers were about a quarter too high, and absorption near the edge was often only half the measured."}, "notes": ["If p, d or f levels of Sb form a band edge, spin–orbit coupling mixes them, which can shrink the spread between polarisations.", "The onsets share the error of HSE06's gap. In our tests on 150 semiconductors to which it gave 1 to 4 eV, HSE06 missed the measured gap by 0.3 eV on average, and was up to about 1 eV too narrow in ionic ones.", "The remaining notes are on the crystal's structure and ground state.", "The gap in r²SCAN+rVV10 is typically 20 to 30% too narrow, by our tests."], "caution": "Some of these results are doubtful; see the notes after them.", "values": {"refractive_index_at_long_wavelengths": 2.81, "electronic_permittivity": 7.92, "refractive_index_at_589_nm": 3.47, "refractive_index_at_589_nm_by_polarisation": {"across c": 3.56, "along c": 3.27}, "birefringence_at_long_wavelengths": 0.003, "birefringence_at_589_nm": 0.292, "abbe_number": null, "onset_of_direct_absorption_at_1_per_μm_eV": 1.6, "onset_above_band_gap_eV": 0.11, "onset_of_direct_absorption_at_10_per_μm_eV": 2.29, "direct_absorption_at_589_nm_per_μm": 5.5, "efficiency_of_an_ideal_solar_cell_0.5_μm_thick_by_direct_absorption_percent": 28.1}, "structure": {"cell": {"a": 8.175, "c": 4.862}, "sites": [["Na", "3f", 0.2481, 0, 0], ["Ba", "3g", 0.5704, 0, 0.5], ["Sb", "1b", 0, 0, 0.5], ["As", "2c", "1/3", "2/3", 0]], "relaxed_in": "r²SCAN+rVV10", "starting_structure": "a calculated one from the Open Quantum Materials Database"}, "ground_state": {"method": "r²SCAN+rVV10", "program": "dft", "energy_above_hull_meV_per_atom": 1, "magnetic_order": "none"}, "notes_on_the_results": {"notes": ["Every transition is moved up by 0.28 eV, which makes the least direct gap 1.49 eV, as in HSE06. That is also its band gap.", "The transition across r²SCAN+rVV10's least direct gap, at Γ, is allowed: its Kane energy 2|p|²/m is 1.07 eV, as a mean over polarisations (0.00 across c and 3.2 along c).", "Some polarisation reaches 1 per μm at 1.51 eV, and at 1.85 eV all of them do, a spread of 0.34 eV. By axis, it is first reached at 1.85 eV across c and 1.51 eV along c.", "Up to 8 eV, the mean ε₂, smoothed by 0.1 eV, has a peak of 16 at 3.4 eV.", "Light of 589 nm lies above the direct gap, so the index there is the real part of a complex one, which we haven't tested and which can change fast with the wavelength. The mean index rises by 0.3470 from 656 to 486 nm, for an Abbe number of 7.1, which doesn't count, since the crystal absorbs at or near those wavelengths.", "Sunlight (AM1.5G) offers 29.2 mA/cm² above the band gap of 1.49 eV, of which a film 500 nm thick on a mirror, with no reflection at its front, absorbs 25.6. With only the radiative loss of a perfect absorber with that gap, a film's efficiency would be 28.1%.", "Spin–orbit coupling, which is left out, narrows the least direct gap by 0.07 eV, and may move the onsets by as much."]}, "run_times": {"this_property": ["HSE06 single point with band energies (9 atoms, 96 k-points, bands at 2 k-points): 43 s on 16 vCPUs (Intel Xeon).", "r²SCAN+rVV10 single point with independent-particle optics (9 atoms, 96 k-points, 116 bands, k·p interpolation between the k-points): 94 s on 4 vCPUs (Intel Xeon).", "r²SCAN+rVV10 single point with independent-particle optics (9 atoms, 96 k-points, 1 k-point for the optics, 30 empty bands): 52 s on 4 vCPUs (Intel Xeon).", "Together these used 21 vCPU-minutes."]}}